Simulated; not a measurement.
{"formula": "Sr2MgSnO5", "space_group": "Cmc2_1", "property": "electric field gradients and quadrupole couplings", "method": {"name": "r²SCAN", "program": "dft", "known_error": "In our tests on 74 crystals, 83 quadrupole couplings of various elements lay typically 10% from the measured ones, and within 25% four times in five, though small ones can be far off."}, "notes": ["The gradients are for atoms at rest. Vzz is the tensor's principal value of largest size. A coupling is the size of eQVzz/h, for the isotope's tabulated quadrupole moment Q (Stone, IAEA, INDC(NDS)-0833, 2021). A site's number counts its element's sites in the structure's order.", "Spin–orbit coupling is left out, which can move the gradients at and beside Sn. In our tests it moved some heavy elements' by next to nothing, and Bi's in Bi₂Se₃ by over half.", "The remaining notes are on the crystal's structure and ground state.", "The gap in r²SCAN is typically 20 to 30% too narrow, by our tests."], "caution": "Some of these results are doubtful; see the notes after them.", "structure": {"cell": {"a": 3.326, "b": 13.493, "c": 11.055}, "sites": [["Sr", "4a", 0, 0.0913, 0], ["Sr", "4a", 0, 0.1382, 0.3762], ["Mg", "4a", 0, 0.4681, 0.2242], ["Sn", "4a", 0, 0.2161, 0.6567], ["O", "4a", 0, 0.064, 0.6375], ["O", "4a", 0, 0.2747, 0.0297], ["O", "4a", 0, 0.3069, 0.2744], ["O", "4a", 0, 0.3667, 0.6795], ["O", "4a", 0, 0.4945, 0.8922]], "relaxed_in": "r²SCAN", "starting_structure": "a calculated one from the Alexandria database"}, "values": {"sites": {"Sr1": {"Vzz_1e21_V_per_m2": -12.0, "asymmetry": 0.13, "isotope": "87Sr", "quadrupole_coupling_size_MHz": 88.3, "highest_NQR_line_MHz": 14.7}, "Sr2": {"Vzz_1e21_V_per_m2": -6.39, "asymmetry": 0.61, "isotope": "87Sr", "quadrupole_coupling_size_MHz": 47.2, "highest_NQR_line_MHz": 7.62}, "Mg": {"Vzz_1e21_V_per_m2": 3.02, "asymmetry": 0.51, "Vzz_axis": "at 86° to its shortest bond (to O)", "isotope": "25Mg", "quadrupole_coupling_size_MHz": 14.5, "highest_NQR_line_MHz": 4.17}, "Sn": {"Vzz_1e21_V_per_m2": 11.4, "asymmetry": 0.94}, "O1": {"Vzz_1e21_V_per_m2": 6.43, "asymmetry": 0.14, "isotope": "17O", "quadrupole_coupling_size_MHz": 3.98, "highest_NQR_line_MHz": 1.19}, "O2": {"Vzz_1e21_V_per_m2": 7.98, "asymmetry": 0.89, "isotope": "17O", "quadrupole_coupling_size_MHz": 4.94, "highest_NQR_line_MHz": 1.33}, "O3": {"Vzz_1e21_V_per_m2": 7.06, "asymmetry": 0.73, "isotope": "17O", "quadrupole_coupling_size_MHz": 4.37, "highest_NQR_line_MHz": 1.21}, "O4": {"Vzz_1e21_V_per_m2": 8.19, "asymmetry": 0.32, "isotope": "17O", "quadrupole_coupling_size_MHz": 5.07, "highest_NQR_line_MHz": 1.49}, "O5": {"Vzz_1e21_V_per_m2": 1.07, "asymmetry": 0.82, "isotope": "17O", "quadrupole_coupling_size_MHz": 0.661, "highest_NQR_line_MHz": 0.18}}}, "ground_state": {"method": "r²SCAN", "program": "dft", "energy_above_hull_meV_per_atom": 108, "magnetic_order": "none"}, "notes_on_the_results": {"notes": ["Where the asymmetry is near 1, Vzz's sign and axis say little."]}, "run_times": {"this_property": ["r²SCAN single point with electric field gradients (18 atoms, 180 k-points): 43 s on 4 vCPUs (AMD EPYC)."]}}